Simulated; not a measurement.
{"formula": "PbTi4(PO4)6", "space_group": "R-3", "property": "refractive index and optical absorption", "method": {"name": "r²SCAN by independent particles, moved to HSE06's gap, without excitons, local fields, phonons or spin–orbit coupling", "program": "dft", "known_error": "In our tests on 54 crystals with direct gaps over 1.2 eV, it missed the refractive index measured below the gap by 3% on average, while Abbe numbers were about a quarter too high, and absorption near the edge was often only half the measured."}, "notes": ["If p, d or f levels of Pb form a band edge, spin–orbit coupling mixes them, which can brighten a weak or forbidden transition, though not one that parity forbids.", "The onsets share the error of HSE06's gap. In our tests on 35 oxides of early transition metals to which it gave over 4 eV, HSE06's gap was always wider than the measured one, mostly an edge of absorption, by 1.0 eV on average.", "Coordinates of k are in the reciprocal axes of the conventional cell.", "The remaining notes are on the crystal's structure and ground state.", "In a wide-gap oxide of Ti, V, Nb, Ta, Mo or W, the gap in r²SCAN is typically 0 to 15% below the measured edge of absorption, by our tests."], "values": {"refractive_index_at_long_wavelengths": 1.86, "electronic_permittivity": 3.48, "refractive_index_at_589_nm": 1.92, "refractive_index_at_589_nm_by_polarisation": {"across c": 1.9, "along c": 1.94}, "birefringence_at_long_wavelengths": 0.036, "birefringence_at_589_nm": 0.04, "abbe_number": 23, "onset_of_direct_absorption_at_1_per_μm_eV": 4.56, "onset_above_band_gap_eV": 0.01, "onset_of_direct_absorption_at_10_per_μm_eV": 4.61, "direct_absorption_at_589_nm_per_μm": 0, "efficiency_of_an_ideal_solar_cell_0.5_μm_thick_by_direct_absorption_percent": 0.0}, "structure": {"cell": {"a": 8.339, "c": 22.755}, "sites": [["Pb", "3a", 0, 0, 0], ["Ti", "6c", 0, 0, 0.1497], ["Ti", "6c", 0, 0, 0.3544], ["P", "18f", 0.0025, 0.2848, 0.7482], ["O", "18f", 0.0114, 0.1878, 0.0916], ["O", "18f", 0.0171, 0.8205, 0.1945], ["O", "18f", 0.0693, 0.217, 0.3999], ["O", "18f", 0.0755, 0.2174, 0.6979]], "relaxed_in": "r²SCAN", "starting_structure": "a calculated one from the Materials Project"}, "ground_state": {"method": "r²SCAN", "program": "dft", "energy_above_hull_meV_per_atom": 0, "magnetic_order": "none"}, "notes_on_the_results": {"notes": ["Every transition is moved up by 1.20 eV, which makes the least direct gap 4.56 eV, as in HSE06. That is also its band gap, to within 0.02 eV.", "The transition across r²SCAN's least direct gap, at the zone-boundary point k = (0, 0, 1.5), is weak: its Kane energy 2|p|²/m is 0.26 eV, as a mean over polarisations (0.00 across c and 0.78 along c). The first transition at that point whose mean Kane energy is 1 eV or more lies 0.37 eV higher. But absorption is strong just above that gap, so the transition across the least direct gap doesn't describe the edge.", "The polarisations' onsets lie close together: their spread, from where one reaches 1 per μm to where all do, is 0.01 eV.", "Up to 12 eV, the mean ε₂, smoothed, has peaks of 5.2 at 5.2 eV, 2.8 at 7.3 eV and 2.6 at 9.4 eV."]}, "run_times": {"this_property": ["HSE06 single point with band energies (35 atoms, 16 k-points, bands at 6 k-points): 42 s on 16 vCPUs (AMD EPYC).", "r²SCAN single point with independent-particle optics, 2 runs (35 atoms, 50 k-points): 15 s (1 k-point for the optics, 74 empty bands) and 3.4 min (120 empty bands) on 16 vCPUs (AMD EPYC).", "Together these used 69 vCPU-minutes."]}}